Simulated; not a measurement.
{"formula": "SbP4O12", "space_group": "P2_1", "property": "magnetic ground state among collinear orders", "method": {"name": "r²SCAN", "program": "dft", "known_error": "On insulators without a U in our tests, it told rightly whether a magnet has a net moment or is an antiferromagnet in 124 of 135, missed measured ordered moments by 0.4 μB on average, and gave an order to 9 of 22 that really have none. Its competing phases and elements may have used any of our builds. Put on one zero, their energies agreed within 0.13 meV per atom in nine of ten, but about one magnetic run in fifty ended in another state."}, "notes": ["The moments are spins alone, and a site's is that within a sphere whose radius is about 0.4 of its atom's shortest bond.", "A label such as O1 counts that element's sites, in the structure's order.", "The values with spin–orbit coupling rest on a further run, with no atom moved and the spins started along c. All the others leave it out."], "caution": "Some of these results are doubtful; see the notes after them.", "structure": {"cell": {"a": 7.053, "b": 8.651, "c": 7.318, "beta": 89.62}, "sites": [["Sb", "2a", 0.2513, -0.0162, 0.2517], ["P", "2a", 0.0218, 0.1771, 0.6165], ["P", "2a", 0.0769, 0.4531, 0.0904], ["P", "2a", 0.4149, 0.253, 0.5658], ["P", "2a", 0.4405, 0.6432, 0.0886], ["O", "2a", 0.0011, 0.959, 0.1025], ["O", "2a", 0.0225, 0.0968, 0.811], ["O", "2a", 0.0458, 0.0606, 0.4677], ["O", "2a", 0.0684, 0.3103, 0.1958], ["O", "2a", 0.1506, 0.7778, 0.3932], ["O", "2a", 0.2041, 0.2821, 0.6364], ["O", "2a", 0.2953, 0.5075, 0.0659], ["O", "2a", 0.3492, 0.7992, 0.0659], ["O", "2a", 0.4145, 0.1928, 0.3764], ["O", "2a", 0.3886, 0.1103, 0.0266], ["O", "2a", 0.4948, 0.1252, 0.7023], ["O", "2a", 0.511, 0.4054, 0.5978]], "relaxed_in": "r²SCAN", "starting_structure": "a calculated one from the Materials Project"}, "values": {"magnetic_order": "antiferromagnetic", "kind_of_order_is_decided_in_this_method": true, "net_moment_μB_per_formula_unit": 0.0, "site_moments_μB": {"Sb": [0.16, -0.16], "O1": [0.07, -0.07], "O3": [0.05, -0.05], "O5": [0.03, -0.03], "O9": [0.05, -0.05], "O10": [0.05, -0.05], "O12": [0.04, -0.04]}, "with_spin_orbit": {"sizes_of_spin_moments_μB": {"Sb": 0.16}}, "without_it_on_the_same_k_points": {"sizes_of_spin_moments_μB": {"Sb": 0.16}}, "list_of_orders": [{"order": "the ground state's order (spins opposed in all of the Sb–Sb pairs at 6.66 Å, none at 7.05 Å and none at 7.32 Å)", "energy_meV_per_magnetic_atom": -41}, {"order": "spins opposed in 2/3 of the Sb–Sb pairs at 6.66 Å, none at 7.05 Å and all at 7.32 Å", "energy_meV_per_magnetic_atom": -37}, {"order": "spins opposed in 2/3 of the Sb–Sb pairs at 6.66 Å, all at 7.05 Å and none at 7.32 Å", "energy_meV_per_magnetic_atom": -27}, {"order": "spins opposed in half of the Sb–Sb pairs at 6.66 Å, none at 7.05 Å and all at 7.32 Å", "energy_meV_per_magnetic_atom": -24}, {"order": "parallel spins", "energy_meV_per_magnetic_atom": 0}]}, "ground_state": {"method": "r²SCAN", "program": "dft", "energy_above_hull_meV_per_atom": 56}, "notes_on_the_results": {"notes": ["By their coarse meshes of k-points, the list's energies can be several meV off.", "Another structure of this formula, one from the Materials Project in space group C2/c, lies 14 meV per atom below the crystal.", "Spins are opposed in all of the Sb–Sb pairs at 6.66 Å and in all at 6.71 Å. The spins form alternating (010) layers, 4.3 Å apart. With its spins parallel, the net moment is 0.79 μB per formula unit, which counts the spin outside the spheres too.", "This is the lowest state found from 13 collinear starts. The list's distances and energies, per Sb, are from rougher runs with fewer k-points, on the structure relaxed from parallel spins. With the full k-points, and relaxed only where that promised a gain, this state lies 42 meV per Sb below parallel spins. Relaxing this order promised next to no gain, so its structure is the one to which the parallel start relaxed. The list leaves out further states, from −23 up. In the list, the state at 0 is a metal.", "In r²SCAN, a gap as narrow as this crystal's is often half the real one, or less.", "By the formula's charges, its Sb has a partly filled s shell, so in the real crystal those ions may split into two valences, and have no moments. In our tests the lowest forms of BaBiO₃, SrBiO₃ and BiO₂ had two Bi sites and no moments."]}}